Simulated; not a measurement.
{"material": "amorphous SiO₂/largely crystalline HfO₂ with an oxide layer of 50% Nb and 50% Sc, at 10.9×10¹⁴ cations/cm²", "family": "thinner and thicker dipole layers between amorphous silica and largely crystalline hafnia", "design": {"dopant": "Nb", "codopant": "Sc", "share": 50, "cations": 12}, "added_cations_1e14_per_cm2": {"Nb": 5.44, "Sc": 5.44}, "method": "Learned potentials made this structure. NEP89 quenched the two films, and PET-MAD relaxed them, and then, with every mass set to 25 u, melted the middle of the stack at 5000 K, held it at 3200 K for 4.5 ps, cooled it to 1400 K in 9 ps and then to 100 K, and relaxed it. r²SCAN at 500 eV (PAW, Γ point, dipole correction) then relaxed it for up to 12 steps, towards 0.12 eV/Å. Atoms tagged 0 stayed where the potentials put them, and those tagged 2 moved as one body. The undoped stacks' and crystalline oxides' values were calculated beforehand in the DFT code, with the same PAW files. A threshold shift is the vacuum step of a blank, which is the same stack with a layer of HfO₂, less this stack's. The blank's layer has as many cations as this one. What HSE06 adds to the blank is taken from a blank with eight. No cell was tested for whether bonds still join the silica to the hafnia.", "check_against_measurements": "At this dose the method failed its check. With La, Al and Y, mean shifts from the blank were 0.37 V off, where predicting no shift gives 0.29, though the three came out in the measured order. From the stack with no layer, which wasn't the check's zero, they were 0.20 V off. The measured values were interpolated or scaled from other doses, and the other elements and quantities are unchecked at this one. No measured shift was compared for Nb. Measured with Sc alone, in other stacks: −0.05 V for a whole film of its oxide, with fixed charge taken out (Adachi et al., ECS Transactions 11(4), 157, 2007).", "limits": "There is no silicon channel, gate metal or fixed charge, and the layer was put at the interface by hand. The potentials have no explicit long-range electrostatics. PET-MAD's energies favour large dipoles more than r²SCAN's do, so it probably exaggerates differences between layers. The slab's free faces can set its gap. The melt's height is fixed by an assumed volume for each oxide, which the added thickness mostly repeats.", "note": "This is one small glass. Its step scatters from glass to glass by 0.6 to 1.2 V, depending on the layer, so only the mean of many is a prediction. A state's shares are as the DFT code divides it among the atoms, and another division would give other shares.", "zero_of_the_shifts": "The blank only adds HfO₂ to HfO₂, which should shift nothing, yet its vacuum step lies 0.41 ± 0.05 V from that of the stack with no layer, for an unknown cause. So the zero of these shifts is unsure by about that much, and those from the blank were mostly more negative than the measured ones. This layer's mean shift is negative from the blank and positive from the stack with no layer, so the calculation doesn't show which way it moves a threshold.", "threshold_shift_of_all_cells_V": {"mean": -0.199, "standard_error": 0.065, "cells": 128, "mean_from_the_stack_with_no_layer": 0.211}, "r2SCAN": {"vacuum_step_hafnia_less_silica_eV": -1.931, "slab_gap_eV": 3.481, "highest_filled_state_shares": {"Si": 0.02, "O": 0.95, "Hf": 0.0, "Nb": 0.01, "Sc": 0.02}, "lowest_empty_state_shares": {"Si": 0.0, "O": 0.3, "Hf": 0.05, "Nb": 0.64, "Sc": 0.01}, "threshold_shift_V": -0.63, "largest_force_left_eV_per_angstrom": 0.413, "dopants": {"Nb": {"effective_coordination_number": 4.73, "oxygen_bond_angstrom": 1.913, "share_of_its_oxygens_on_Si": 0.19, "share_of_its_oxygens_on_Hf": 0.48}, "Sc": {"effective_coordination_number": 4.88, "oxygen_bond_angstrom": 2.055, "share_of_its_oxygens_on_Si": 0.22, "share_of_its_oxygens_on_Hf": 0.56}}, "Si_O_Si_bridges": 43, "oxygens_on_one_Si": 10, "O_O_bonds": 0}, "structure_from_the_learned_potentials": {"cell_angstrom": [10.5, 10.5, 31.0], "elements": "Si O O O O O Si Si Si O O Si O O O O Si O Si O O Si Si O O O Si O O Si O O Si Si O Si O Si O O Si Si Si O O O O O Si O O O O O O O O O Si O O O Si O Si O Si O O O Si O Hf Hf Hf O O O O O O O O O O O O Hf Hf Hf O O Hf Hf Hf O Hf Hf O Hf Hf O O O O O Hf O O O Hf Hf O Hf O O O Hf O Hf O O O O O O O O Hf O O O O O O Hf Hf Hf O Hf O O O O O O O Nb O O O O O Sc Nb O Nb O Nb O O O O O O Sc O Sc Nb O O Sc O Sc O O Nb O O Sc", "tags": "111000101110100101011000000101000111100011001001010100101011011010010101222211222112211111121122212121211122111121112212211112222212212122211122111111111111111111111111111111111111", "positions_angstrom": [[10.352, 7.44, 12.24], [8.82, 5.008, 10.109], [2.086, 10.168, 10.653], [1.648, 9.165, 5.865], [3.771, 7.743, 5.487], [7.476, 1.032, 6.128], [1.099, 4.141, 13.907], [8.667, 5.42, 8.542], [9.242, 5.659, 14.36], [10.244, 4.42, 14.754], [7.021, 8.168, 13.976], [5.131, 8.196, 6.274], [1.686, 2.713, 14.31], [7.151, 5.95, 8.422], [3.136, 3.356, 7.431], [8.492, 6.142, 15.742], [9.757, 3.975, 6.519], [10.29, 6.759, 13.726], [4.71, 3.02, 7.403], [3.005, 5.293, 11.604], [1.639, 4.342, 9.646], [0.182, 9.459, 6.481], [2.316, 7.725, 6.184], [6.136, 0.165, 8.151], [9.752, 8.157, 6.144], [8.655, 4.036, 7.708], [6.038, 0.501, 6.591], [2.837, 0.466, 13.949], [9.465, 2.635, 5.714], [1.484, 5.07, 11.107], [4.958, 1.707, 6.465], [1.26, 6.576, 5.764], [10.224, 6.617, 6.329], [3.556, 9.536, 10.608], [8.936, 4.045, 17.64], [6.751, 1.093, 12.177], [7.519, 10.192, 12.235], [5.891, 5.716, 7.433], [1.317, 1.88, 8.732], [0.708, 3.971, 7.236], [5.529, 1.157, 9.345], [8.079, 8.942, 13.104], [0.189, 0.71, 8.891], [9.818, 6.382, 7.9], [5.406, 0.903, 13.182], [0.458, 9.828, 8.057], [9.933, 0.17, 5.766], [6.499, 1.4, 10.609], [9.016, 1.282, 6.482], [0.807, 4.16, 12.3], [6.062, 6.858, 6.259], [10.212, 0.306, 10.386], [9.345, 1.273, 8.102], [4.539, 5.926, 8.324], [3.615, 7.997, 10.066], [2.402, 7.455, 7.794], [0.667, 8.839, 12.254], [9.585, 5.311, 5.591], [1.38, 1.158, 14.088], [4.128, 9.431, 12.107], [4.741, 8.423, 7.845], [5.921, 4.866, 11.457], [0.739, 10.279, 11.529], [5.104, 2.772, 8.947], [4.212, 10.285, 13.454], [5.697, 9.625, 5.768], [1.774, 3.389, 8.301], [0.606, 6.462, 11.166], [5.662, 4.224, 6.833], [8.826, 7.969, 12.008], [3.788, 7.325, 8.601], [4.31, 0.228, 9.832], [4.53, 4.508, 25.073], [8.031, 9.76, 25.091], [6.28, 1.843, 23.976], [8.03, 0.728, 23.698], [1.079, 1.859, 19.916], [6.346, 3.254, 16.701], [6.282, 8.466, 25.46], [4.532, 3.255, 23.488], [8.034, 8.51, 23.506], [4.516, 7.336, 19.952], [9.087, 9.652, 14.204], [6.278, 5.655, 25.505], [6.277, 0.409, 25.512], [3.274, 0.977, 17.94], [6.294, 4.708, 21.502], [4.629, 2.418, 17.568], [4.546, 8.792, 21.368], [2.83, 6.014, 20.332], [4.928, 10.045, 19.753], [4.53, 0.727, 23.691], [6.664, 9.327, 18.241], [1.089, 3.343, 21.351], [4.53, 9.762, 25.088], [1.03, 0.729, 23.692], [1.03, 4.509, 25.078], [8.139, 3.641, 21.391], [4.533, 8.507, 23.504], [7.963, 2.265, 17.561], [8.029, 4.507, 25.076], [7.98, 9.301, 16.828], [2.78, 0.412, 25.509], [6.29, 2.228, 21.877], [7.206, 7.901, 19.652], [2.894, 2.11, 21.766], [2.782, 7.098, 23.985], [9.777, 3.216, 25.451], [9.798, 9.926, 21.551], [9.89, 4.567, 21.664], [4.534, 3.516, 21.408], [0.982, 8.76, 21.349], [9.783, 8.468, 25.461], [7.986, 8.793, 21.404], [6.306, 7.308, 21.825], [1.247, 7.328, 19.882], [8.031, 5.983, 23.693], [9.78, 1.846, 23.98], [7.944, 10.24, 19.864], [9.782, 7.099, 23.986], [2.782, 5.656, 25.506], [2.782, 7.36, 21.886], [8.05, 1.407, 15.684], [9.722, 7.396, 21.713], [2.73, 9.828, 21.232], [2.782, 3.216, 25.444], [1.026, 3.256, 23.494], [9.782, 0.411, 25.513], [2.78, 1.845, 23.974], [8.03, 3.256, 23.491], [6.396, 0.973, 18.164], [9.78, 5.656, 25.506], [1.032, 5.98, 23.692], [6.307, 9.937, 21.812], [1.031, 8.506, 23.504], [9.825, 0.801, 19.957], [1.03, 9.763, 25.087], [6.281, 7.098, 23.984], [6.279, 3.214, 25.445], [6.317, 0.949, 20.338], [0.568, 9.66, 19.39], [9.728, 2.09, 21.736], [4.532, 5.981, 23.687], [2.78, 8.468, 25.458], [4.929, 3.775, 13.959], [2.546, 8.903, 17.502], [0.529, 0.645, 15.338], [8.322, 5.764, 17.608], [2.254, 5.178, 14.439], [8.181, 5.192, 13.279], [0.661, 0.921, 12.662], [7.37, 2.43, 12.819], [4.783, 1.366, 15.857], [5.553, 7.704, 15.123], [0.962, 8.236, 17.98], [9.628, 6.852, 18.363], [6.17, 6.131, 20.107], [9.47, 0.94, 17.857], [2.855, 5.428, 16.27], [8.008, 2.354, 19.769], [8.096, 5.307, 19.955], [3.297, 3.861, 17.158], [4.825, 6.66, 13.539], [6.524, 6.013, 18.104], [1.217, 4.778, 19.881], [6.151, 2.415, 14.786], [1.67, 6.402, 17.317], [3.841, 10.104, 16.528], [9.303, 10.386, 15.92], [4.357, 6.349, 16.182], [5.28, 8.807, 17.002], [2.918, 0.898, 19.927], [4.54, 4.926, 19.797], [10.066, 5.987, 20.247], [2.85, 4.631, 21.769], [4.444, 9.29, 14.678], [4.586, 5.105, 12.694], [10.464, 8.905, 16.632], [4.67, 2.249, 19.773], [7.77, 4.273, 11.638]]}, "structure_after_r2SCAN": {"cell_angstrom": [10.5, 10.5, 31.0], "elements": "Si O O O O O Si Si Si O O Si O O O O Si O Si O O Si Si O O O Si O O Si O O Si Si O Si O Si O O Si Si Si O O O O O Si O O O O O O O O O Si O O O Si O Si O Si O O O Si O Hf Hf Hf O O O O O O O O O O O O Hf Hf Hf O O Hf Hf Hf O Hf Hf O Hf Hf O O O O O Hf O O O Hf Hf O Hf O O O Hf O Hf O O O O O O O O Hf O O O O O O Hf Hf Hf O Hf O O O O O O O Nb O O O O O Sc Nb O Nb O Nb O O O O O O Sc O Sc Nb O O Sc O Sc O O Nb O O Sc", "tags": "111000101110100101011000000101000111100011001001010100101011011010010101222211222112211111121122212121211122111121112212211112222212212122211122111111111111111111111111111111111111", "positions_angstrom": [[10.677, 7.472, 12.086], [8.939, 5.023, 10.084], [2.189, 10.131, 10.312], [1.648, 9.165, 5.865], [3.771, 7.743, 5.487], [7.476, 1.032, 6.128], [1.546, 4.163, 13.841], [8.667, 5.42, 8.542], [9.652, 5.639, 14.262], [10.743, 4.501, 14.738], [7.544, 7.979, 13.823], [5.131, 8.196, 6.274], [2.147, 2.728, 14.221], [7.151, 5.95, 8.422], [3.136, 3.356, 7.431], [8.951, 6.164, 15.646], [9.757, 3.975, 6.519], [10.583, 6.778, 13.557], [4.71, 3.02, 7.403], [3.337, 5.255, 11.482], [1.773, 4.332, 9.62], [0.182, 9.459, 6.481], [2.316, 7.725, 6.184], [6.136, 0.165, 8.151], [9.752, 8.157, 6.144], [8.655, 4.036, 7.708], [6.038, 0.501, 6.591], [3.287, 0.431, 14.208], [9.465, 2.635, 5.714], [1.792, 5.078, 11.054], [4.958, 1.707, 6.465], [1.26, 6.576, 5.764], [10.224, 6.617, 6.329], [3.653, 9.515, 10.571], [9.577, 4.035, 17.454], [6.973, 1.05, 12.008], [7.627, 10.092, 12.103], [5.891, 5.716, 7.433], [1.317, 1.88, 8.732], [0.708, 3.971, 7.236], [5.637, 1.196, 9.342], [8.405, 8.909, 12.904], [0.189, 0.71, 8.891], [9.818, 6.382, 7.9], [5.559, 0.956, 12.858], [0.458, 9.828, 8.057], [9.933, 0.17, 5.766], [6.774, 1.47, 10.458], [9.016, 1.282, 6.482], [1.143, 4.191, 12.27], [6.062, 6.858, 6.259], [10.328, 0.354, 10.441], [9.345, 1.273, 8.102], [4.539, 5.926, 8.324], [3.722, 7.968, 10.078], [2.402, 7.455, 7.794], [0.991, 8.869, 12.166], [9.585, 5.311, 5.591], [1.844, 1.168, 14.019], [3.958, 9.41, 12.139], [4.741, 8.423, 7.845], [6.219, 4.835, 11.442], [1.019, 10.291, 11.404], [5.104, 2.772, 8.947], [4.522, 10.298, 13.332], [5.697, 9.625, 5.768], [1.774, 3.389, 8.301], [0.94, 6.478, 11.049], [5.662, 4.224, 6.833], [9.174, 8.011, 11.762], [3.788, 7.325, 8.601], [4.551, 0.229, 10.023], [5.223, 4.516, 24.858], [8.723, 9.768, 24.876], [6.972, 1.852, 23.761], [8.723, 0.736, 23.484], [1.745, 1.842, 19.716], [6.944, 3.309, 16.578], [6.974, 8.474, 25.245], [5.224, 3.263, 23.273], [8.726, 8.518, 23.29], [5.181, 7.344, 19.742], [9.423, 9.707, 13.934], [6.97, 5.663, 25.29], [6.969, 0.417, 25.297], [3.911, 0.956, 17.768], [6.967, 4.717, 21.319], [5.254, 2.421, 17.414], [5.214, 8.778, 21.17], [3.498, 6.011, 20.113], [5.582, 10.044, 19.575], [5.223, 0.736, 23.476], [7.132, 9.319, 18.071], [1.753, 3.337, 21.133], [5.222, 9.77, 24.873], [1.722, 0.737, 23.476], [1.722, 4.517, 24.863], [8.814, 3.65, 21.182], [5.225, 8.516, 23.289], [8.576, 2.268, 17.374], [8.721, 4.516, 24.861], [8.418, 9.271, 16.614], [3.473, 0.42, 25.294], [6.976, 2.243, 21.676], [7.839, 7.914, 19.446], [3.568, 2.113, 21.564], [3.474, 7.106, 23.77], [10.469, 3.224, 25.236], [10.478, 9.933, 21.326], [10.571, 4.572, 21.459], [5.206, 3.53, 21.207], [1.646, 8.754, 21.122], [10.476, 8.476, 25.246], [8.659, 8.801, 21.181], [6.983, 7.317, 21.621], [1.924, 7.335, 19.65], [8.723, 5.991, 23.478], [10.472, 1.854, 23.765], [8.596, 10.242, 19.666], [10.474, 7.107, 23.771], [3.474, 5.665, 25.291], [3.466, 7.357, 21.668], [8.554, 1.415, 15.512], [10.408, 7.4, 21.5], [3.396, 9.821, 21.03], [3.474, 3.224, 25.228], [1.718, 3.264, 23.279], [10.474, 0.419, 25.298], [3.473, 1.853, 23.759], [8.722, 3.264, 23.276], [7.005, 0.979, 17.982], [10.472, 5.664, 25.291], [1.724, 5.989, 23.477], [6.983, 9.942, 21.618], [1.723, 8.515, 23.289], [10.483, 0.785, 19.708], [1.723, 9.771, 24.872], [6.973, 7.107, 23.769], [6.972, 3.222, 25.23], [6.999, 0.955, 20.153], [1.211, 9.645, 19.156], [10.391, 2.097, 21.512], [5.224, 5.989, 23.472], [3.473, 8.477, 25.243], [5.343, 3.867, 13.958], [3.041, 8.92, 17.107], [0.886, 0.68, 15.174], [8.929, 5.743, 17.492], [2.773, 5.175, 14.269], [8.586, 4.98, 13.291], [1.329, 0.912, 12.515], [7.699, 2.305, 12.708], [5.391, 1.417, 15.684], [6.045, 7.697, 14.981], [1.516, 8.229, 17.716], [10.267, 6.848, 18.178], [6.826, 6.126, 19.919], [10.03, 0.905, 17.654], [3.439, 5.368, 16.117], [8.643, 2.37, 19.563], [8.765, 5.31, 19.755], [3.867, 3.838, 17.065], [5.17, 6.746, 13.377], [7.119, 6.003, 17.952], [1.89, 4.763, 19.67], [6.683, 2.524, 14.651], [2.273, 6.381, 17.129], [4.358, 10.173, 16.268], [9.709, 10.332, 15.695], [4.939, 6.285, 16.026], [5.762, 8.809, 16.83], [3.581, 0.89, 19.755], [5.205, 4.922, 19.607], [10.756, 5.986, 20.043], [3.513, 4.638, 21.558], [5.13, 9.372, 14.457], [4.883, 5.137, 12.658], [10.916, 8.891, 16.435], [5.331, 2.245, 19.592], [8.044, 4.187, 11.61]]}, "run_times": ["melt and quench of 2 cells with the learned potential PET-MAD, 64 runs (180 atoms): 2,268 to 5,567 s each on 4 vCPUs (AMD EPYC, Intel Xeon).", "r²SCAN relaxation, 128 runs (180 atoms): 93 to 1,139 s each on 16 vCPUs (AMD EPYC, Intel Xeon).", "HSE06 single point, 4 runs (180 atoms): 490 to 1,133 s each on 16 vCPUs (AMD EPYC, Intel Xeon)."]}